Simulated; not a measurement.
{"formula": "Rb2AmO4", "space_group": "I4/mmm", "property": "orbital make-up of the electronic states", "method": {"name": "r²SCAN, with Löwdin's projections of the states", "program": "our DFT code", "known_error": "In our tests on 61 crystals, our DFT code and VASP agreed within 0.05 eV on a centre and 1 point on a share nine times in ten, but another choice of orbitals often changes a share by 10 to 60% of itself, and typically moves a centre by 0.1 eV, or by 0.3 for an early metal's d and 0.7 for a metal's p."}, "notes": ["Our DFT code projects the states on free atoms' orbitals, made orthogonal by Löwdin's method, and our own script averages over energy, so counts and shares are approximate.", "A shell's centre is the mean energy of the middle 80% of its filled states, over all its element's atoms, and its marks are the means around their 10% and 90% points. Its count includes its share of the bonds, so a formally empty shell has one too.", "What a shell has below the lowest energy that is counted, as in the 2s bands of N, O and F, is left out, so its count can be short.", "Energies are from the valence-band top, and states are counted down to −12 eV, or −17 for Rb 4p. A shell may have gaps between its marks, so its centre is a mean and needn't be a level. Weight in a distant band can pull a mark far out, and the centre too.", "In reality the 5f states of Am are much changed by spin–orbit coupling and by correlation, which are left out, so their figures are only a rough guide.", "The shares of the highest filled and the lowest empty state are means over any states that are degenerate with them. Those within 0.3 eV can differ, since a flatter band nearby can outweigh that state.", "The rest of the states lies in shells that aren't named, such as most elements' outer s, or in no orbital, as between the atoms. Most metals' empty p shells aren't projected on, so their neighbours' counts and shares take in part of that weight.", "The d shell of Am is wide enough to take in part of the neighbours' states, so its weight in the filled states can be too high.", "These states are calculated without spin–orbit coupling, which would split Rb 4p.", "The remaining notes are on the crystal's structure and ground state.", "Nearly all the compounds of Am from which the hull is built are copies of like elements' compounds, so a missing competing phase is likelier than usual.", "A partly filled 5f shell has several states in r²SCAN, and a calculation can end in one that is up to 0.1 eV per atom above the lowest, with another gap and another ranking of the magnetic orders. In our tests against measurement, r²SCAN bound trivalent americium too weakly, by about 0.8 eV for each Am atom, and tetravalent by 0.4. So it can make americium divalent where it really isn't.", "r²SCAN puts the filled 5f levels of americium too high and the empty ones too low, so the real gap may be much wider than r²SCAN's, as it was by 1.5 to 2 eV in our tests of three dioxides.", "r²SCAN can choose the wrong magnetic order, or give one to a crystal that really has none."], "caution": "The crystal's structure or ground state is in some doubt; see the notes after the results.", "structure": {"cell": {"a": 4.356, "c": 13.706}, "sites": [["Rb", "4e", 0, 0, 0.3522], ["Am", "2a", 0, 0, 0], ["O", "4c", 0, 0.5, 0], ["O", "4e", 0, 0, 0.1372]], "relaxed_in": "r²SCAN", "starting_structure": "a guess, made by putting other elements into another crystal's structure, with its cell estimated from like compounds, by learned potentials and a fit to DFT's volumes"}, "values": {"filled_shells": {"Rb 4p": {"electrons_per_atom": 5.9, "centre_eV": -10.08, "lower_mark_eV": -10.3, "upper_mark_eV": -9.9}, "Am 6d": {"electrons_per_atom": 1.6, "centre_eV": -3.58, "lower_mark_eV": -6.4, "upper_mark_eV": -2.3}, "Am 5f": {"electrons_per_atom": 5.8, "centre_eV": -2.16, "lower_mark_eV": -3.5, "upper_mark_eV": -0.5}, "O 2p": {"electrons_per_atom": 4.7, "centre_eV": -2.63, "lower_mark_eV": -4.1, "upper_mark_eV": -0.9}}, "shares_within_0.3_eV_of_the_valence_band_top_percent": {"Am 5f": 48, "O 2p": 47, "Am 6d": 1, "the rest": 4}, "shares_within_0.3_eV_of_the_conduction_band_bottom_percent": {"Am 5f": 71, "O 2p": 25, "the rest": 4}, "shares_of_the_highest_filled_state_percent": {"Am 5f": 52, "O 2p": 45, "the rest": 4}, "shares_of_the_lowest_empty_state_percent": {"Am 5f": 80, "O 2p": 17, "the rest": 3}}, "ground_state": {"method": "r²SCAN", "program": "our DFT code", "energy_above_hull_meV_per_atom": 0, "magnetic_order": "antiferromagnetic"}, "notes_on_the_results": {"notes": ["The highest energy at which Rb 4p holds most of the states is −9.86 eV, and the next band begins 5.25 eV above that.", "The remaining notes are on the crystal's structure and ground state.", "One compound that might be among its lowest competing phases, Rb₈Am₉O₃₁ (structure by analogy, space group Pbcn, with 192 atoms in its primitive cell), went uncalculated, so the energy above the hull may be too low.", "The ground state's moments on americium are the spins alone, without the orbital moments that spin–orbit coupling brings. The real moments on americium, and their order, may be quite different, or they may vanish."]}, "run_times": {"this_property": ["Our DFT code, r²SCAN single point with density of states (14 atoms, 196 k-points, 1,183-point k-mesh for the density of states, spin-polarised): 76 s on 16 vCPUs (Intel Xeon)."]}}